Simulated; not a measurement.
{"formula": "Ni2Te", "space_group": "P-3m1", "property": "Bader charges", "method": {"name": "r²SCAN+rVV10, with Bader's analysis of the density", "program": "our DFT code", "known_error": "In our tests on over 100 crystals, our DFT code's and VASP's mean charges of an element differed by 0.01 e in the median, and by about 0.3 e at most, in perchlorates, where our DFT code's match a calculation with all the electrons."}, "notes": ["Sites are numbered by element in the order of the structure's list, and are given only where an element's atoms differ by 0.05 e or more.", "A Bader charge is not an oxidation state: in a salt it's usually smaller, and in an alloy it also counts how the atoms share the space.", "Our own script averages the atoms' charges, and gives any maximum of the density on a bond between two like atoms of a non-metal or metalloid to those atoms.", "Electrons between the atoms, as in an electride, count as an atom's unless the density has a maximum there.", "The values leave out spin–orbit coupling."], "structure": {"cell": {"a": 3.976, "c": 7.435}, "sites": [["Ni", "2c", 0, 0, 0.1614], ["Ni", "2d", "1/3", "2/3", 0.0561], ["Te", "2d", "1/3", "2/3", 0.7121]], "relaxed_in": "r²SCAN+rVV10", "starting_structure": "a calculated one from the Alexandria database"}, "values": {"mean_charges_e": {"Ni": 0.0, "Te": 0.0}, "charges_of_unlike_sites_e": {"Ni1": -0.05, "Ni2": 0.04}, "mean_basin_volumes_Å3": {"Ni": 11.5, "Te": 28.0}}, "ground_state": {"method": "r²SCAN+rVV10", "program": "our DFT code", "energy_above_hull_meV_per_atom": 15, "magnetic_order": "none"}, "run_times": {"this_property": ["Our DFT code, r²SCAN+rVV10 single point with Bader charges (6 atoms, 1,029 k-points): 20 s on 4 vCPUs (AMD EPYC)."]}}